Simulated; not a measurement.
{"formula": "V2CrNi9", "space_group": "P4/mmm", "property": "Bader charges", "method": {"name": "r²SCAN, with Bader's analysis of the density", "program": "our DFT code", "known_error": "In our tests on over 100 crystals, our DFT code's and VASP's mean charges of an element differed by 0.01 e in the median, and by about 0.3 e at most, in perchlorates, where our DFT code's match a calculation with all the electrons."}, "notes": ["Sites are numbered by element in the order of the structure's list, and are given only where an element's atoms differ by 0.05 e or more.", "A Bader charge is not an oxidation state: in a salt it's usually smaller, and in an alloy it also counts how the atoms share the space.", "Our own script averages the atoms' charges, and gives any maximum of the density on a bond between two like atoms of a non-metal or metalloid to those atoms.", "Electrons between the atoms, as in an electride, count as an atom's unless the density has a maximum there.", "The remaining notes are on the crystal's structure and ground state.", "r²SCAN puts the magnetic metals Cr, Fe and Co too low in energy beside many of their compounds, so one that has been made can seem unstable, most of all where that element is among its competing phases.", "r²SCAN can give a metal moments that are too large, or that the real one lacks, and can choose the wrong order."], "values": {"mean_charges_e": {"V": 1.16, "Cr": 0.81, "Ni": -0.35}, "charges_of_unlike_sites_e": {"Ni1": -0.31, "Ni2": -0.37, "Ni3": -0.36, "Ni4": -0.34}, "mean_basin_volumes_Å3": {"V": 9.0, "Cr": 10.0, "Ni": 11.5}}, "structure": {"cell": {"a": 3.535, "c": 10.553}, "sites": [["V", "2g", 0, 0, 0.3296], ["Cr", "1a", 0, 0, 0], ["Ni", "1c", 0.5, 0.5, 0], ["Ni", "2e", 0, 0.5, 0.5], ["Ni", "2h", 0.5, 0.5, 0.3369], ["Ni", "4i", 0, 0.5, 0.1729]], "relaxed_in": "r²SCAN", "starting_structure": "a calculated one from the Alexandria database"}, "ground_state": {"method": "r²SCAN", "program": "our DFT code", "energy_above_hull_meV_per_atom": 28, "magnetic_order": "ferromagnetic"}, "run_times": {"this_property": ["Our DFT code, r²SCAN single point with Bader charges (12 atoms, 800 k-points, spin-polarised): 1.9 min on 16 vCPUs (Intel Xeon)."]}}